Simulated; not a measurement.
{"formula": "Na3AuO2", "space_group": "Ibam", "property": "effective masses", "method": {"name": "r²SCAN without spin–orbit coupling or phonons, as the bare bands' conductivity masses, averaged over each edge's carriers at 300 K", "program": "The DFT code and BoltzTraP2 26.3.1", "known_error": "In our tests against HSE06 with spin–orbit coupling, r²SCAN's mean masses were 8% off for the electrons of 12 semiconductors and 13% off for the holes of nine, which were mostly too light."}, "notes": ["A carrier's mass is the harmonic mean over directions.", "The distance to the next band is the least at one k-point, among the states within 0.1 eV of the edge.", "Spin–orbit coupling on its heavy atoms can change the masses markedly.", "Coordinates of k are in the reciprocal axes of the conventional cell.", "The remaining notes are on the crystal's structure and ground state.", "In our tests on compounds of Rh, Ir, Pd, Pt or Au with oxygen or a halogen, the gap in r²SCAN was typically 30 to 50% narrower than HSE06's, which may itself be too wide.", "With spin–orbit coupling a gap in r²SCAN is usually too narrow, so it needn't be nearer the real one than the gap without."], "values": {"electron_mass_mₑ": 1.3, "electron_masses_by_direction_mₑ": {"along c": 1.0, "along a": 1.2, "along b": 2.4}, "electron_density_of_states_mass_mₑ": 1.9, "effective_density_of_conduction_states_at_300_K_per_cm3": 6.6e+19, "conduction_bottom_at": "near k = (0, 0.17, 0)", "distance_to_the_next_conduction_band_eV": 1.16, "hole_mass_mₑ": 0.51, "hole_masses_by_direction_mₑ": {"along c": 0.19, "along a": 2.1, "along b": 5.2}, "hole_density_of_states_mass_mₑ": 1.1, "effective_density_of_valence_states_at_300_K_per_cm3": 3e+19, "valence_top_at": "zone-boundary point k = (0, 1, 0)", "distance_to_the_next_valence_band_eV": 0.83}, "structure": {"cell": {"a": 5.356, "b": 10.694, "c": 6.062}, "sites": [["Na", "4a", 0, 0, 0.25], ["Na", "8g", 0, 0.2632, 0.25], ["Au", "4d", 0.5, 0, 0], ["O", "8j", 0.226, 0.1356, 0]], "relaxed_in": "r²SCAN", "starting_structure": "a calculated one from the Alexandria database"}, "ground_state": {"method": "r²SCAN", "program": "dft", "energy_above_hull_meV_per_atom": 0, "magnetic_order": "none"}, "run_times": {"this_property": ["r²SCAN single point with band energies, 2 runs (12 atoms, 72 k-points): 12 s (bands at 1 k-point) and 13 s (bands at 58 k-points) on 4 vCPUs (Intel Xeon).", "r²SCAN single point with band energies, 5 runs (12 atoms, 72 k-points): from 10 s (bands at 320 k-points) to 29 s (bands at 249 k-points) on 16 vCPUs (Intel Xeon), summing to 77 s.", "BoltzTraP2, band interpolation and Boltzmann transport (12 atoms, 2 bands, 714 irreducible k-points): 31 s on 4 vCPUs (AMD EPYC).", "Together these used 24 vCPU-minutes."]}}